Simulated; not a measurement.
{"formula": "Mn2Pd5In", "space_group": "Pbam", "property": "plasma frequency and Fermi velocity", "method": {"name": "r²SCAN", "program": "The DFT code and BoltzTraP2 26.3.1", "known_error": "In our tests on 28 metals, its plasma frequencies missed the measured ones by 13% in the median and were mostly too high, most of all in the magnets Fe and FeSn, at 1.7 and 2.6 times the measured."}, "notes": ["BoltzTraP2 interpolated the bands from 2580 irreducible k-points. The sums over the Fermi surface are at 300 K, without spin–orbit coupling. The plasma frequency is Drude's, unscreened. All electrons are taken to have one mean free path λ, which isn't calculated. Correlations that make electrons heavier are left out.", "These are the figures of the magnetic order that is given, and can change much with that order.", "The remaining notes are on the crystal's structure and ground state.", "r²SCAN can give a metal moments that are too large, or that the real one lacks, and can choose the wrong order."], "structure": {"cell": {"a": 5.536, "b": 10.956, "c": 4.085}, "sites": [["Mn", "4g", 0.1977, 0.1375, 0], ["Pd", "2b", 0, 0, 0.5], ["Pd", "4g", 0.2149, 0.382, 0], ["Pd", "4h", 0.0516, 0.7474, 0.5], ["In", "2d", 0, 0.5, 0.5]], "relaxed_in": "r²SCAN", "starting_structure": "a calculated one from the Alexandria database"}, "values": {"plasma_frequency_eV": 4.62, "rms_fermi_velocity_1e5_m_per_s": 7.45, "resistivity_times_mean_free_path_1e-16_ohm_m2": 18.6, "lowest_plasma_frequency_eV": 4.33, "highest_plasma_frequency_eV": 4.83, "resistivity_times_mean_free_path_along_best_axis_1e-16_ohm_m2": 17.9, "resistivity_times_mean_free_path_along_worst_axis_1e-16_ohm_m2": 19.2, "spin_polarisation_of_current_percent": 63}, "ground_state": {"method": "r²SCAN", "program": "dft", "energy_above_hull_meV_per_atom": 1, "magnetic_order": "ferromagnetic"}, "notes_on_the_results": {"notes": ["The plasma frequency is 4.83 eV along b, 4.67 along a and 4.33 along c, with a root mean square of 4.62.", "The resistivity times λ is 17.9 × 10⁻¹⁶ Ω m² along a, 18.7 along b and 19.2 along c, with a harmonic mean of 18.6.", "The mean plasma frequency is 4.17 eV for the majority spin and 1.99 eV for the minority spin, which add in squares. In these sums the two spins have 0.17 and 0.05 states per eV and atom, with root-mean-square velocities of 7.71 and 6.58 × 10⁵ m/s. With one relaxation time, the current's spin polarisation is 63%, in favour of the majority spin."]}, "run_times": {"this_property": ["r²SCAN single point with band energies, 26 runs (16 atoms, 360 k-points, spin-polarised): from 32 s (bands at 64 k-points) to 2.9 min (bands at 160 k-points) on 16 vCPUs (AMD EPYC), summing to 27 min.", "BoltzTraP2, band interpolation and Boltzmann transport, 5 runs (16 atoms, 12 bands): from 14 s (64 irreducible k-points) to 46 s (2,580 irreducible k-points) on 4 vCPUs (Intel Xeon), summing to 1.8 min.", "Together these used 7.4 vCPU-hours."]}}